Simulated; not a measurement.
{"formula": "Os", "space_group": "P6_3/mmc", "property": "the elastic constants, and the bulk, shear and Young's moduli", "method": {"name": "small strains, starting from the crystal as relaxed in vdW-DF3-opt2", "program": "VASP 6.6.1", "run_in": "vdW-DF3-opt2", "as_run": ["VASP strained the relaxed crystal, in vdW-DF3-opt2."], "in_general": "The cell is strained slightly along each independent direction, its atoms are relaxed, and the elastic constants are read from the stresses, in the ground state's own method and magnetic order. The moduli are Hill's means for a dense polycrystal at 0 K. They say how a perfect crystal gives at first, and nothing of when it yields or breaks. Our DFT code, VASP or ABINIT gives the forces and stresses, and our own scripts fit the constants to them. Outside our DFT code they also relax the atoms, and they correct VASP's stress for its cutoff."}, "notes": ["VASP strained the relaxed crystal, in vdW-DF3-opt2."], "structure": {"cell": {"a": 2.744, "c": 4.33}, "sites": [["Os", "2c", "1/3", "2/3", 0.25]], "relaxed_in": "vdW-DF3-opt2", "starting_structure": "a measured one from the Crystallography Open Database"}, "values": {"bulk_modulus_in_GPa": 416, "shear_modulus_in_GPa": 269, "Young's_modulus_in_GPa": 664}, "notes_on_the_results": {"notes": ["Elastic constants in GPa (atoms relaxed under strains of about 2%, x along a and y in the plane of a and b): C₁₁ = 759, C₁₂ = 232, C₁₃ = 228, C₃₃ = 851, C₄₄ = 262.", "A polycrystal, by Hill's mean: bulk modulus 416 GPa, shear modulus 269 GPa, Young's modulus 664 GPa, Poisson's ratio 0.23."]}, "run_times": {"this_calculation": ["The learned potential PET-OMat, finite-difference Hessian to precondition DFT's relaxation, 4 runs (2 atoms): 1 to 9 s each on 4 vCPUs (AMD EPYC), summing to 20 s.", "VASP, vdW-DF3-opt2 relaxation in a fixed cell for the elastic constants, 4 runs (2 atoms, 17,100 k-points): from 43 s (1 step) to 10 min (2 steps) on 16 vCPUs (AMD EPYC), summing to 18 min.", "Together these used 4.8 vCPU-hours."]}}